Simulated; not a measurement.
{"formula": "Mg2NiBr6", "space_group": "C2/m", "property": "relaxed structure and formation energy", "method": {"name": "r²SCAN+U+rVV10 (U = 2.4 eV on Ni)", "program": "dft", "known_error": "On oxides and halides with a U in our tests, it missed measured formation enthalpies by 0.03 eV per atom and volumes by 2% on average. Its competing phases and elements may have used any of our builds. Put on one zero, their energies agreed within 0.13 meV per atom in nine of ten, but about one magnetic run in fifty ended in another state."}, "notes": ["A learned potential took the relaxation's first steps, and DFT finished it. No distortion of lower symmetry was looked for, except any that an order of spins or orbitals brings, so the crystal may be unstable against one.", "The hull is built from a list of measured and predicted phases of these elements, in the same method. Most of those were relaxed by a learned potential and then loosely by DFT, which in a few left the potential's cell as it was.", "The energies of the metals with a U, and of O₂, F₂ and Cl₂, each have a shift that is fitted to measured formation enthalpies.", "A label such as Br1 counts that element's sites, in the structure's order.", "The formation energy is relative to hcp Mg, Ni's fitted energy and solid Br₂.", "Our list of phases has no other structure of this formula, so none was compared.", "Its gap is called direct or indirect in the zone of the magnetic cell, which is twice as large as the crystal's primitive cell and folds its bands.", "In our tests on five chlorides and bromides, the gap in r²SCAN with a U was up to 1.5 eV too narrow.", "r²SCAN+U+rVV10 can choose the wrong magnetic order, or give one to a crystal that really has none."], "structure": {"cell": {"a": 14.078, "b": 3.767, "c": 9.034, "beta": 106.07}, "sites": [["Mg", "4i", 0.3342, 0, 0.6692], ["Ni", "2a", 0, 0, 0], ["Br", "4i", 0.0287, 0, 0.2937], ["Br", "4i", 0.3033, 0, 0.3639], ["Br", "4i", 0.3706, 0, 0.9735]], "relaxed_in": "r²SCAN+U+rVV10 (U = 2.4 eV on Ni)", "before_relaxation": {"source": "a calculated one from the Alexandria database", "space_group": "C2/m", "cell": {"a": 14.985, "b": 3.803, "c": 10.142, "beta": 113.67}, "sites": [["Mg", "4i", 0.3346, 0, 0.6698], ["Ni", "2a", 0, 0, 0], ["Br", "4i", 0.0293, 0, 0.2681], ["Br", "4i", 0.3027, 0, 0.3875], ["Br", "4i", 0.3747, 0, 0.9523]]}}, "values": {"formation_energy_eV_per_atom": -1.355, "energy_above_hull_meV_per_atom": 7, "band_gap_eV": 2.76, "gap_is_direct": false, "least_direct_gap_eV": 2.79, "density_g_per_cm3": 4.23, "volume_Å3_per_atom": 25.57, "magnetic_order": "antiferromagnetic", "kind_of_order_is_decided_in_this_method": true, "net_moment_μB_per_formula_unit": 0.0, "dimensions_of_bonding": 2, "is_polar": false, "nearest_neighbours_Å": {"Ni–Br": 2.57, "Mg–Br": 2.65}, "neighbours": {"Mg": "6 Br (3 at 2.65, 2 at 2.66 and 1 at 2.67 Å) [MgBr₆ octahedron]", "Ni": "6 Br (2 at 2.57 and 4 at 2.58 Å) [NiBr₆ octahedron, angles 86 to 94°]", "Br1": "1 Ni at 2.57 Å and 2 Mg at 2.65 Å", "Br2": "3 Mg (2 at 2.66 and 1 at 2.67 Å)", "Br3": "2 Ni at 2.58 Å and 1 Mg at 2.65 Å"}, "shortest_distances_of_other_pairs_Å": {"Mg–Ni": 3.75, "Mg–Mg": 3.77, "Ni–Ni": 3.77}, "lowest_mixture_of_other_formulas": [{"formula": "MgBr2", "space_group": "P-3m1", "share_of_atoms": 0.667, "formation_energy_eV_per_atom": -1.71, "structure_is_from": "the Materials Project"}, {"formula": "NiBr2", "space_group": "R-3m", "share_of_atoms": 0.333, "formation_energy_eV_per_atom": -0.666, "structure_is_from": "the Materials Project"}], "energy_above_that_mixture_meV_per_atom": 7}, "notes_on_the_results": {"notes": ["Through its 6 Br, Mg shares edges with 4 Mg and 2 Ni. Through its 6 Br, Ni shares edges with 4 Mg and 2 Ni.", "The strongest bonds, judged by their lengths, form layers, and the shortest contact between those is Br–Br at 3.89 Å.", "Occupations of the d shells' natural orbitals, out of 1 for each spin, with U = 2.4 eV on Ni: Ni, majority 1.00 × 5 and minority 1.00 × 3, 0.20, 0.19."]}, "run_times": {"relaxation_and_ground_state": ["The learned potential PET-OMat, first guess at the structure, which DFT may not use (9 atoms): 12 s on 4 vCPUs (AMD EPYC).", "r²SCAN+U+rVV10 single point, 6 runs: from 7 s (9 atoms, 36 k-points, light settings) to 15 s (18 atoms, 18 k-points, spin-polarised, light settings) on 4 vCPUs (AMD EPYC), summing to 61 s.", "r²SCAN+U+rVV10 single point, 11 runs (spin-polarised, light settings): from 4 s (18 atoms, 20 k-points) to 11 s (18 atoms, 48 k-points) on 16 vCPUs, summing to 78 s.", "r²SCAN+U+rVV10 relaxation, 5 runs (spin-polarised): from 9 s (9 atoms, 48 k-points, 2 steps) to 20 s (18 atoms, 96 k-points, 2 steps) on 16 vCPUs, summing to 69 s.", "r²SCAN+U+rVV10 single point with band energies, 3 runs (18 atoms, 96 k-points, spin-polarised): from 20 s (bands at 15 k-points) to 58 s (bands at 75 k-points) on 16 vCPUs, summing to 1.7 min.", "Together these used 72 vCPU-minutes."]}}